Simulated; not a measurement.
{"formula": "SrIn2CrF8", "space_group": "P-1", "property": "magnetic ground state among collinear orders", "method": {"name": "r²SCAN+U (U = 1 eV on Cr)", "program": "dft", "known_error": "On oxides and halides with a U in our tests, it told rightly whether a magnet has a net moment or is an antiferromagnet in 158 of 184, missed measured ordered moments by 0.3 μB on average, and gave an order to 10 of 11 that really have none. Its competing phases and elements may have used one too. Put on one zero, their energies agreed within 0.13 meV per atom in nine of ten, but about one magnetic run in fifty ended in another state."}, "notes": ["The moments are spins alone, and a site's is that within a sphere whose radius is about 0.4 of its atom's shortest bond.", "In our tests on five chlorides and bromides, the gap in r²SCAN with a U was up to 1.5 eV too narrow. We have tested no fluoride, whose gap may be several eV too narrow."], "caution": "Some of these results are doubtful; see the notes after them.", "values": {"magnetic_order": "ferromagnetic", "kind_of_order_is_decided_in_this_method": false, "net_moment_μB_per_formula_unit": 4.0, "magnetisation_T": 0.26, "site_moments_μB": {"Cr": 3.02}, "list_of_orders": [{"order": "spins opposed in all of the Cr–Cr pairs at 5.15 Å, none at 5.46 Å and all at 6.45 Å", "energy_meV_per_magnetic_atom": -0.1}, {"order": "spins opposed in all of the Cr–Cr pairs at 5.15 Å, none at 5.46 Å and none at 6.45 Å", "energy_meV_per_magnetic_atom": -0.1}, {"order": "spins opposed in none of the Cr–Cr pairs at 5.15 Å, none at 5.46 Å and all at 6.45 Å", "energy_meV_per_magnetic_atom": 0.0}, {"order": "spins opposed in none of the Cr–Cr pairs at 5.15 Å, all at 5.46 Å and all at 6.45 Å", "energy_meV_per_magnetic_atom": 0.0}, {"order": "parallel spins", "energy_meV_per_magnetic_atom": 0}]}, "structure": {"cell": {"a": 5.146, "b": 5.455, "c": 6.455, "alpha": 92.06, "beta": 93.11, "gamma": 92.04}, "sites": [["Sr", "1a", 0, 0, 0], ["In", "2i", 0.4588, 0.5388, 0.7149], ["Cr", "1b", 0, 0, 0.5], ["F", "2i", 0.0931, 0.7363, 0.681], ["F", "2i", 0.1593, 0.23, 0.7161], ["F", "2i", 0.2976, 0.606, 0.0378], ["F", "2i", 0.3789, 0.1013, 0.2281]], "relaxed_in": "r²SCAN+U (U = 1 eV on Cr)", "starting_structure": "a calculated one from the Alexandria database"}, "ground_state": {"method": "r²SCAN+U", "program": "dft", "energy_above_hull_meV_per_atom": 79}, "notes_on_the_results": {"notes": ["By their coarse meshes of k-points, the list's energies can be several meV off.", "The lowest orders that were compared lie within 1 meV per magnetic atom of each other, so in this method the crystal would order only below about 10 K, if at all, unless other pairs of spins couple more strongly.", "The magnetic order is undecided, since the lowest states are too close to rank with confidence. One of them has opposed spins and no net moment, and the values are for another.", "No state is clearly lower than this one, of those found from 12 collinear starts. The list's distances and energies, per Cr, are from rougher runs with fewer k-points, on the structure relaxed from parallel spins. With the full k-points, and relaxed only where that promised a gain, the best other state lies 0.1 meV per Cr lower. That is so slight that parallel spins are shown by convention. In the rougher runs, an opposed order at 0.0 meV per Cr has a gap in r²SCAN+U that is 0.07 eV wider than parallel spins'. The list leaves out further states, from 0.0 up.", "The electrons with a U may settle in several states, and this is the lowest that a search found in this cell."]}}